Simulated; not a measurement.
{"formula": "SiO2", "space_group": "P3_221", "property": "a dopant's or impurity's charge states, levels and formation energy", "of": {"defect": "interstitial Cr"}, "series": ["Guests between the atoms in SiO2 (P3_221)", "Cr between the atoms in different crystals"], "results": {"r²SCAN": {"method": {"name": "r²SCAN supercell at one k-point, searched from several starting structures in PBEsol, corrected for its size, and set against HSE06's band edges, with the energies of the states that are stable or nearly so from a larger supercell of 162 atoms", "program": "VASP 6.6.1 for the supercells and the alignment of the band edges, and our DFT code for the host's permittivities, gap in HSE06 and competing phases, with our own scripts for the search, the relaxations and the size correction", "known_error": "As it's run here, against 10 measured levels of interstitials (all in Si or Ge), this method was 0.08 eV off on average, or 7% of the gap (18% at worst), where guessing mid-gap is 27% off. Any that it didn't find in the gap (2) count as at its edge. That passed our mark. The tests of the method as it's run here weren't blind: the calculation, and our rules for which values count, were refined after results on those cases had been seen, though nothing was fitted to them. Formation energies were checked only for 8 interstitial 3d metals in Si, and were 0.43 eV (16%) from measured ones on average, and mostly too low.", "formation_energies": "They are VASP's, all lowered by 0.09 eV, which is our DFT code's difference from it on single points at a charge of +1, each with its own elements. That is because VASP's PAW files here are lighter."}, "values": {"host_band_gap_in_HSE06_eV": 7.79, "stable_charges": [3, 2, 1, 0, -2], "transition_levels": [{"charges": "+3/+2", "above_valence_band_eV": 0.67, "below_conduction_band_eV": 7.12}, {"charges": "+2/+1", "above_valence_band_eV": 3.79, "below_conduction_band_eV": 4.01}, {"charges": "+1/0", "above_valence_band_eV": 5.95, "below_conduction_band_eV": 1.85}, {"charges": "0/-2", "above_valence_band_eV": 7.01, "below_conduction_band_eV": 0.78}], "formation_energy_with_fermi_level_at_valence_band_top_eV": {"+3": -5.93, "+2": -5.26, "+1": -1.47, "0": 4.47, "-1": 11.71, "-2": 18.49, "-3": 27.13}, "formation_energy_with_fermi_level_in_mid_gap_eV": 2.42, "growth_for_these_energies": {"favours_the_defect": "most", "chemical_potentials_from_elements_at_0_K_eV": {"Cr": 0.0}, "in_equilibrium_with": ["elemental Cr"]}, "unpaired_electrons": {"+3": 3, "+2": 4, "+1": 5, "0": 4, "-2": 4}, "capture_of_a_carrier": {"charge_before": 2, "captures": "electron", "zero_phonon_line_eV": 4.01, "relaxation_energy_eV": 1.25, "mean_phonon_energy_meV": 71, "huang_rhys_factor": 17.4, "classical_barrier_to_nonradiative_capture_eV": 1.53, "emission_peak_if_radiative_eV": 2.76, "emission_width_at_300_K_eV": 0.75}}, "bader_charges": {"method": "Bader's partition of r²SCAN's density in our DFT code, on VASP's structures and spins, in units of e. They are usually much smaller than formal charges.", "by_the_cell's_charge": {"+3": {"guest": 1.91, "nearest_neighbours": [{"element": "O", "count": 6, "mean_charge": -1.59, "in_the_perfect_crystal": -1.68}]}, "+2": {"guest": 1.51, "nearest_neighbours": [{"element": "O", "count": 4, "mean_charge": -1.64, "in_the_perfect_crystal": -1.68}]}, "+1": {"guest": 0.94, "nearest_neighbours": [{"element": "O", "count": 3, "mean_charge": -1.69, "in_the_perfect_crystal": -1.68}]}, "0": {"guest": 0.93, "nearest_neighbours": [{"element": "Si", "count": 1, "mean_charge": 2.43, "in_the_perfect_crystal": 3.37}, {"element": "O", "count": 2, "mean_charge": -1.62, "in_the_perfect_crystal": -1.68}]}, "−2": {"guest": 0.83, "nearest_neighbours": [{"element": "Si", "count": 1, "mean_charge": 2.19, "in_the_perfect_crystal": 3.37}, {"element": "O", "count": 1, "mean_charge": -1.58, "in_the_perfect_crystal": -1.68}]}}}, "second_code": {"method": "Our DFT code repeated the stable states in r²SCAN as single points on VASP's structures and spins, with its own PAW files and its own energies of the elements. It then searched each for a lower electronic state, with the spin free and the atoms held. The structures, the band edges, any change in a larger supercell and any hydrogen-like estimate are taken from the first calculation, so those aren't checked.", "levels_above_valence_band": {"(+3/+2)": {"VASP_eV": 0.67, "dft_eV": 0.73, "difference_as_percent_of_the_gap": 0.7}, "(+2/+1)": {"VASP_eV": 3.79, "dft_eV": 3.82, "difference_as_percent_of_the_gap": 0.4}, "(+1/0)": {"VASP_eV": 5.95, "dft_eV": 5.93, "difference_as_percent_of_the_gap": -0.1}, "(0/−2)": {"VASP_eV": 7.01, "dft_eV": 7.0, "difference_as_percent_of_the_gap": -0.2}}, "formation_energy_from_the_elements_in_mid_gap": {"VASP_eV": 2.52, "dft_eV": 2.42, "difference_as_percent": -3.7}, "search_by_charge": {"+3": "It found no state more than 0.05 eV lower.", "+2": "It found no state more than 0.05 eV lower.", "+1": "It found no state more than 0.05 eV lower.", "0": "It found no state more than 0.05 eV lower.", "−2": "It found no state more than 0.05 eV lower."}}}, "HSE06": {"method": {"name": "HSE06 supercell at one k-point, with the atoms relaxed from where r²SCAN left them after a search in PBEsol, and also from where the other hybrid did, and corrected for its size, with r²SCAN's changes of energy in a larger supercell of 162 atoms", "program": "Our DFT code, after the semilocal runs in VASP 6.6.1, with our own scripts for the search, the relaxations and the size correction", "known_error": "As it's run here, against 9 measured levels of interstitials (all in Si or Ge), this method was 0.13 eV off on average, or 12% of the gap (28% at worst), where guessing mid-gap is 26% off. Any that it didn't find in the gap (2) count as at its edge. That missed our pass mark, since it lacked over a fifth of the levels. It gave no value for 1 more. The tests of the method as it's run here weren't blind: the calculation, and our rules for which values count, were refined after results on those cases had been seen, though nothing was fitted to them."}, "values": {"host_band_gap_eV": 7.82, "stable_charges": [3, 2, 1, 0, -2], "transition_levels": [{"charges": "+3/+2", "above_valence_band_eV": 0.3, "below_conduction_band_eV": 7.52}, {"charges": "+2/+1", "above_valence_band_eV": 3.9, "below_conduction_band_eV": 3.93}, {"charges": "+1/0", "above_valence_band_eV": 6.04, "below_conduction_band_eV": 1.78}, {"charges": "0/-2", "above_valence_band_eV": 7.03, "below_conduction_band_eV": 0.79}]}}, "DD-RSH-CAM": {"method": {"name": "DD-RSH-CAM supercell at one k-point, with the atoms relaxed from where r²SCAN left them after a search in PBEsol, and also from where the other hybrid did, and corrected for its size, with r²SCAN's changes of energy in a larger supercell of 162 atoms", "program": "Our DFT code, after the semilocal runs in VASP 6.6.1, with our own scripts for the search, the relaxations and the size correction", "known_error": "As it's run here, against 9 measured levels of interstitials (all in Si or Ge), this method was 0.23 eV off on average, or 20% of the gap (54% at worst), and mostly too high, where guessing mid-gap is 26% off. Any that it didn't find in the gap (2) count as at its edge. That missed our pass mark, since it lacked over a fifth of the levels. It gave no value for 1 more. The tests of the method as it's run here weren't blind: the calculation, and our rules for which values count, were refined after results on those cases had been seen, though nothing was fitted to them."}, "values": {"host_band_gap_eV": 10.96, "stable_charges": [3, 2, 1, 0, -1, -2, -4], "further_charges_may_be_stable": true, "transition_levels": [{"charges": "+3/+2", "above_valence_band_eV": 1.75, "below_conduction_band_eV": 9.21}, {"charges": "+2/+1", "above_valence_band_eV": 6.3, "below_conduction_band_eV": 4.66}, {"charges": "+1/0", "above_valence_band_eV": 8.56, "below_conduction_band_eV": 2.41}, {"charges": "0/-1", "above_valence_band_eV": 9.39, "below_conduction_band_eV": 1.57}, {"charges": "-1/-2", "above_valence_band_eV": 9.41, "below_conduction_band_eV": 1.56}, {"charges": "-2/-4", "above_valence_band_eV": 10.73, "below_conduction_band_eV": 0.24}], "capture_of_a_carrier": {"charge_before": 1, "captures": "hole", "zero_phonon_line_eV": 6.3, "relaxation_energy_eV": 1.39, "mean_phonon_energy_meV": 80, "huang_rhys_factor": 17.3, "classical_barrier_to_nonradiative_capture_eV": 4.36, "emission_peak_if_radiative_eV": 4.92, "emission_width_at_300_K_eV": 0.82}}}}, "formation_energy_from_the_elements_in_mid_gap": {"about": "The guest comes from its element at 0 K, and any atom that it replaces returns to its own, so no compound limits their chemical potentials. The Fermi level is in the middle of HSE06's gap, and each method has its own lowest charge there. The elements have r²SCAN's structures and magnetic orders in each method, but for weak moments and moves worth under 0.05 eV, and any change that r²SCAN found in a larger supercell is added in each. Unless it's noted otherwise, the r²SCAN and rev-vdW-DF2 values are VASP's, shifted by our DFT code's difference from it on single points in r²SCAN. The HSE06 value comes from the same code and supercells as its levels, with no dispersion forces. The rev-vdW-DF2 value comes from single points in VASP on r²SCAN's structures and spins, at each charge within 0.5 eV of the lowest in r²SCAN. HSE06's and rev-vdW-DF2's formation energies haven't been checked against measurements. HSE06's value rests on elemental Cr, and a hybrid is poorly suited to a magnetic metal.", "r²SCAN": {"program": "VASP, shifted towards our DFT code", "charge": 1, "energy_eV": 2.42}, "HSE06": {"program": "our DFT code", "charge": 1, "energy_eV": 2.04, "by_charge_with_fermi_level_at_valence_band_top_eV": {"+3": -6.07, "+2": -5.76, "+1": -1.87, "0": 4.17, "−2": 18.24}}, "rev-vdW-DF2": {"program": "VASP, shifted towards our DFT code", "charge": 1, "energy_eV": 2.97}, "agreement": {"on_the_sign": "they agree", "spread_eV": 0.93, "spread_as_percent_of_the_mean_size": 38}}, "explaining_quantities": {"about": "These are for the first supercell, and the charges that came out stable, except those whose energy is only an estimate. Each functional relaxes from the last one's structure, and stops once it's predicted to gain under 8 meV more (16 in r²SCAN, after its first step), so distances may be a few hundredths of an Å off its own minimum, or still the last one's. One k-point can split bonds that should be equal, by as much as 6% for a soft centre in a narrow gap, and so a splitting of that size doesn't show a real distortion. A guest's move off its site may be false too. Orbitals are Kohn–Sham ones at the supercell's one k-point, which misses the band edges, and count from that functional's own valence-band top with no correction for the cell's charge, so they aren't transition levels. The nearest atoms needn't all be bonded.", "host_band_edges_on_r²SCAN's_structure_with_the_mean_potentials_aligned": {"r²SCAN": {"valence_band_top_eV": 0.0, "conduction_band_bottom_eV": 6.6}, "HSE06": {"valence_band_top_eV": -0.89, "conduction_band_bottom_eV": 6.9}}, "host_static_permittivity_in_r²SCAN_principal_values": [4.4, 4.4, 4.6], "r²SCAN": {"moments_and_shares": "within VASP's atomic spheres", "by_charge": {"+3": {"nearest_atoms_Å": {"O": [1.96, 1.96, 2.12, 2.12, 2.13, 2.13]}, "largest_move_of_a_host_atom_Å": 0.68, "the_cell's_moment_μB": 3, "moment_on_the_guest_μB": 2.68, "highest_filled_orbital": {"eV": -0.11, "percent_on_the_guest": 0}, "lowest_empty_orbital": {"eV": 1.5, "percent_on_the_guest": 80}}, "+2": {"nearest_atoms_Å": {"O": [2.0, 2.0, 2.25, 2.26, 2.45, 2.45]}, "largest_move_of_a_host_atom_Å": 0.36, "the_cell's_moment_μB": 4, "moment_on_the_guest_μB": 3.42, "highest_filled_orbital": {"eV": 1.83, "percent_on_the_guest": 88}, "lowest_empty_orbital": {"eV": 3.62, "percent_on_the_guest": 84}}, "+1": {"nearest_atoms_Å": {"O": [2.07, 2.07, 2.45, 2.56, 2.57]}, "largest_move_of_a_host_atom_Å": 0.32, "the_cell's_moment_μB": 5, "moment_on_the_guest_μB": 3.88, "highest_filled_orbital": {"eV": 4.34, "percent_on_the_guest": 86}, "lowest_empty_orbital": {"eV": 6.74, "percent_on_the_guest": 10}}, "0": {"nearest_atoms_Å": {"O": [1.96, 2.1, 2.42], "Si": [2.38]}, "largest_move_of_a_host_atom_Å": 0.69, "the_cell's_moment_μB": 4, "moment_on_the_guest_μB": 3.41, "highest_filled_orbital": {"eV": 3.81, "percent_on_the_guest": 27}, "lowest_empty_orbital": {"eV": 6.59, "percent_on_the_guest": 62}}, "-2": {"nearest_atoms_Å": {"O": [1.95, 2.38], "Si": [2.37, 2.39]}, "largest_move_of_a_host_atom_Å": 2.56, "the_cell's_moment_μB": 4, "moment_on_the_guest_μB": 3.23, "highest_filled_orbital": {"eV": 4.07, "percent_on_the_guest": 33}, "lowest_empty_orbital": {"eV": 6.68, "percent_on_the_guest": 52}}}}, "HSE06": {"moments_and_shares": "Hirshfeld's and Voronoi's, in our DFT code", "by_charge": {"+3": {"nearest_atoms_Å": {"O": [1.95, 1.95, 2.1, 2.11, 2.12, 2.13]}, "largest_move_of_a_host_atom_Å": 0.69, "the_cell's_moment_μB": 3, "moment_on_the_guest_μB": 2.8, "highest_filled_orbital": {"eV": -0.11, "percent_on_the_guest": 0}, "lowest_empty_orbital": {"eV": 3.08, "percent_on_the_guest": 76}}, "+2": {"nearest_atoms_Å": {"O": [2.0, 2.0, 2.25, 2.26, 2.44, 2.44]}, "largest_move_of_a_host_atom_Å": 0.37, "the_cell's_moment_μB": 4, "moment_on_the_guest_μB": 3.68, "highest_filled_orbital": {"eV": 1.31, "percent_on_the_guest": 79}, "lowest_empty_orbital": {"eV": 5.58, "percent_on_the_guest": 76}}, "+1": {"nearest_atoms_Å": {"O": [2.07, 2.08, 2.46, 2.56, 2.57]}, "largest_move_of_a_host_atom_Å": 0.32, "the_cell's_moment_μB": 5, "moment_on_the_guest_μB": 4.42, "highest_filled_orbital": {"eV": 4.56, "percent_on_the_guest": 77}, "lowest_empty_orbital": {"eV": 7.95, "percent_on_the_guest": 10}}, "0": {"nearest_atoms_Å": {"O": [1.94, 2.11, 2.42], "Si": [2.36]}, "largest_move_of_a_host_atom_Å": 0.71, "the_cell's_moment_μB": 4, "moment_on_the_guest_μB": 3.78, "highest_filled_orbital": {"eV": 4.04, "percent_on_the_guest": 27}, "lowest_empty_orbital": {"eV": 7.98, "percent_on_the_guest": 38}}, "-2": {"nearest_atoms_Å": {"O": [1.94, 2.38], "Si": [2.37, 2.4]}, "largest_move_of_a_host_atom_Å": 2.57, "the_cell's_moment_μB": 4, "moment_on_the_guest_μB": 3.75, "highest_filled_orbital": {"eV": 4.48, "percent_on_the_guest": 29}, "lowest_empty_orbital": {"eV": 7.98, "percent_on_the_guest": 22}}}}, "DD-RSH-CAM": {"moments_and_shares": "Hirshfeld's and Voronoi's, in our DFT code", "by_charge": {"+4": {"is_settled": false, "nearest_atoms_Å": {"O": [1.93, 1.93, 2.07, 2.08, 2.14, 2.14]}, "largest_move_of_a_host_atom_Å": 0.7, "the_cell's_moment_μB": 4, "moment_on_the_guest_μB": 2.83, "highest_filled_orbital": {"eV": 0.22, "percent_on_the_guest": 0}, "lowest_empty_orbital": {"eV": 5.55, "percent_on_the_guest": 0}}, "+3": {"nearest_atoms_Å": {"O": [1.93, 1.93, 2.1, 2.1, 2.11, 2.11]}, "largest_move_of_a_host_atom_Å": 0.67, "the_cell's_moment_μB": 3, "moment_on_the_guest_μB": 2.83, "highest_filled_orbital": {"eV": -0.1, "percent_on_the_guest": 0}, "lowest_empty_orbital": {"eV": 7.14, "percent_on_the_guest": 79}}, "+2": {"nearest_atoms_Å": {"O": [2.0, 2.0, 2.3, 2.3, 2.36, 2.37]}, "largest_move_of_a_host_atom_Å": 0.35, "the_cell's_moment_μB": 4, "moment_on_the_guest_μB": 3.72, "highest_filled_orbital": {"eV": 0.43, "percent_on_the_guest": 65}, "lowest_empty_orbital": {"eV": 9.87, "percent_on_the_guest": 60}}, "+1": {"nearest_atoms_Å": {"O": [2.11, 2.12, 2.45, 2.48, 2.56]}, "largest_move_of_a_host_atom_Å": 0.35, "the_cell's_moment_μB": 5, "moment_on_the_guest_μB": 4.53, "highest_filled_orbital": {"eV": 4.78, "percent_on_the_guest": 82}, "lowest_empty_orbital": {"eV": 11.11, "percent_on_the_guest": 10}}, "0": {"nearest_atoms_Å": {"O": [1.91, 2.11, 2.34], "Si": [2.43]}, "largest_move_of_a_host_atom_Å": 0.85, "the_cell's_moment_μB": 4, "moment_on_the_guest_μB": 3.82, "highest_filled_orbital": {"eV": 4.79, "percent_on_the_guest": 24}, "lowest_empty_orbital": {"eV": 11.3, "percent_on_the_guest": 6}}, "-1": {"nearest_atoms_Å": {"O": [2.24, 2.3, 2.43], "Si": [2.47]}, "largest_move_of_a_host_atom_Å": 1.77, "the_cell's_moment_μB": 5, "moment_on_the_guest_μB": 4.55, "highest_filled_orbital": {"eV": 5.12, "percent_on_the_guest": 60}, "lowest_empty_orbital": {"eV": 11.25, "percent_on_the_guest": 5}}, "-2": {"nearest_atoms_Å": {"O": [1.92, 2.39], "Si": [2.42, 2.46]}, "largest_move_of_a_host_atom_Å": 2.55, "the_cell's_moment_μB": 4, "moment_on_the_guest_μB": 3.88, "highest_filled_orbital": {"eV": 5.7, "percent_on_the_guest": 24}, "lowest_empty_orbital": {"eV": 11.2, "percent_on_the_guest": 12}}, "-4": {"nearest_atoms_Å": {"O": [1.95], "Si": [2.46, 2.5, 2.58]}, "largest_move_of_a_host_atom_Å": 2.28, "the_cell's_moment_μB": 4, "moment_on_the_guest_μB": 3.82, "highest_filled_orbital": {"eV": 5.81, "percent_on_the_guest": 17}, "lowest_empty_orbital": {"eV": 11.38, "percent_on_the_guest": 8}}}}}, "structure": {"host": {"relaxed_in": "r²SCAN", "relaxed_by": "our DFT code", "cell": {"a": 4.92, "c": 5.416}, "sites": [["Si", "3a", 0.4689, 0, "2/3"], ["O", "6c", 0.1439, 0.7308, 0.5489]], "starting_structure": "a measured one from the Crystallography Open Database"}, "defect_in_r²SCAN": {"supercell_vectors_Å": [[-4.92, -8.521, 0.0], [-9.839, 0.0, 0.0], [0.0, 0.0, -10.832]], "the_16_nearest_atoms_from_the_guest_by_charge_Å": {"+3": [["O", 0.22, -1.93, -0.25], ["O", 0.24, 1.93, 0.25], ["O", 1.25, -0.73, 1.56], ["O", 1.23, 0.72, -1.57], ["O", -1.5, 0.64, 1.37], ["O", -1.5, -0.63, -1.37], ["Si", -1.22, 2.26, 1.01], ["Si", -1.23, -2.26, -1.03], ["Si", 1.38, -2.29, 0.93], ["Si", 1.38, 2.28, -0.94], ["Si", 2.26, 0.18, 2.62], ["Si", 2.24, -0.18, -2.63], ["O", -2.18, 2.78, -0.14], ["O", -2.21, -2.8, 0.09], ["Si", -2.48, -0.03, 2.63], ["Si", -2.48, 0.03, -2.64]], "+2": [["O", 0.01, 1.98, 0.28], ["O", 0.01, -1.98, -0.27], ["O", 0.99, 0.98, -1.77], ["O", 1.0, -0.98, 1.77], ["O", -1.83, 0.7, 1.47], ["O", -1.84, -0.7, -1.46], ["Si", 1.1, 2.41, -0.93], ["Si", 1.1, -2.41, 0.93], ["Si", -1.5, 2.22, 0.97], ["Si", -1.5, -2.23, -0.97], ["Si", 1.97, -0.07, -2.64], ["Si", 1.97, 0.07, 2.65], ["O", 2.94, -0.67, -1.5], ["O", 2.94, 0.67, 1.5], ["O", 0.99, -1.21, -3.23], ["O", 0.99, 1.21, 3.23]], "+1": [["O", -0.04, -2.06, -0.08], ["O", -0.01, 2.05, 0.33], ["O", -1.92, -0.77, -1.32], ["O", -1.85, 0.72, 1.62], ["O", 1.15, 1.3, -1.89], ["O", 1.09, -1.24, 2.16], ["Si", -1.53, -2.25, -0.77], ["Si", 1.11, 2.51, -0.79], ["Si", -1.49, 2.21, 1.07], ["Si", 1.08, -2.46, 1.09], ["Si", 2.0, 0.05, -2.53], ["O", 2.9, -0.58, -1.34], ["O", 2.87, 0.62, 1.64], ["O", 0.99, -1.07, -3.1], ["Si", 1.96, -0.03, 2.82], ["O", 2.49, -2.6, 0.36]], "0": [["O", 0.02, 1.88, 0.53], ["O", -0.05, -2.07, -0.39], ["Si", 1.02, 1.77, -1.22], ["O", -1.95, 0.45, 1.37], ["O", 1.14, -1.44, 1.84], ["Si", -1.54, 1.98, 0.89], ["O", -1.92, -0.94, -1.7], ["Si", 1.06, -2.62, 0.72], ["Si", -1.51, -2.39, -1.11], ["Si", 2.07, -0.27, 2.52], ["O", 2.98, 0.34, 1.34], ["O", 1.48, 1.2, -2.75], ["O", 2.47, 2.22, -0.51], ["O", 1.07, 0.83, 3.14], ["O", -2.47, 2.36, -0.38], ["O", 2.93, -0.89, -1.8]], "-2": [["O", -0.5, -0.95, 1.63], ["Si", -2.3, -0.13, -0.57], ["O", 2.15, 0.47, 0.91], ["Si", -0.36, 1.74, -1.6], ["O", 2.38, -1.71, -0.41], ["Si", -0.13, -2.37, 2.17], ["O", -3.08, 0.69, 0.67], ["O", 0.05, 3.15, -0.82], ["Si", 3.25, -0.53, 0.25], ["O", -1.31, 1.74, 2.49], ["O", -2.82, -1.7, -0.36], ["Si", 2.11, 1.56, 2.13], ["O", 0.42, 1.63, -3.1], ["O", 1.49, 2.89, 1.51], ["O", 1.14, 1.0, 3.28], ["O", -1.81, 2.26, -2.16]]}}}, "notes": {"on all the methods": ["Charges from +4 to −4 were calculated, in a supercell of 72 atoms whose images lie 9.8 Å apart. There, at one mean-value k-point, away from Γ, VASP relaxed 195 defect structures with PBEsol, and then, with r²SCAN, the best at each charge that the defect held. A relaxation stops, often at its first step in the second functional, once it is predicted to gain under 4 meV more in the first or 8 meV in the second (16 after its first step), and that gain is counted. One that runs out of steps may have up to 50 meV left. The size correction (after Kumagai and Oba) uses a static permittivity of 4.4 to 4.6 by axis. Of the structures in PBEsol, 84 began from random places, at charges of +3, +2, +1, 0, −1, −2 and −3. Where PBEsol left other forms near the best there, the lowest few were relaxed in r²SCAN too. Last, 15 in PBEsol began from the best structure of a nearby charge, which led to a lower state at a charge of −2. That stage, with its finds carried to nearby charges, lowered the first supercell's own state by 0.43 eV at 0, 0.29 eV at −1 and 1.70 eV at −2. Since the first supercell's size can decide between close structures, four more of them, at charges of +2 and +1, were relaxed in r²SCAN in a larger one too. No clearly lower state came of that.", "Only its likeliest places and some random ones were calculated, so a lower one may have been missed.", "A guest that takes a host atom's site, and leaves that atom between the others, can count as this defect too, but the search often misses such forms. The values aren't compared with those of the two as separate defects, which may cost less.", "Only the nearest neighbours are listed, so longer bonds may be left out.", "Every value leaves out spin–orbit coupling, which in r²SCAN hardly changes the host's gap.", "The host was relaxed with its symmetry kept. On a coarser k-mesh that both codes took, VASP's gap with the supercell's PAW files differs from our DFT code's in HSE06 by −0.005 eV (−0.1%), and in DD-RSH-CAM by −0.001 eV (+0.0%).", "DD-RSH-CAM's share of exact exchange comes from the electronic permittivity in r²SCAN, and wasn't made self-consistent. Fitted to the screening in the random-phase approximation on r²SCAN's bands, its inverse range is 1.42 Å⁻¹.", "The search can still miss a lower structure. In 91 settled defects of a random sample, twelve further random starting structures at each charge that they held lowered the least energy at some Fermi level by over 0.1 eV in 11, in r²SCAN's first supercell. The median of those falls was 0.4 eV (17% of the gap), and the largest 1.9 eV. Counting unstable charges too, 27 of 424 states fell by over 0.1 eV. This record's values include no such further random structures.", "At a charge of 0 and −1, the search's last stage replaced its earlier state, for a gain of under 0.5 eV. That earlier state could still be the lower in a larger supercell or a hybrid.", "To scale any error here, 0.1 eV is 1.3% of this crystal's gap in HSE06. The tests and other runs of ours that the methods' notes cite mostly used earlier builds of the programs."], "on r²SCAN": ["Aligned by the mean electrostatic potential, HSE06's valence-band top lies 0.89 eV below r²SCAN's, and its conduction-band bottom 0.30 eV above r²SCAN's, whose gap is 6.60 eV with the supercell's settings. Unless it is said below, a deep level stays put while those edges move, so its depth changes by that edge's shift.", "With r²SCAN, VASP also relaxed the states that are stable or nearly so in a larger supercell, of 162 atoms whose images lie 13.8 Å apart, and corrected them likewise. That changed their energies by +0.09 eV at +3, +0.06 eV at +2, +0.05 eV at +1, −0.11 eV at 0, +0.31 eV at −1, +0.58 eV at −2, +0.33 eV at −3 and +0.47 eV at −4. The results include those changes, while the structures and the relaxation that follows a capture are the first cell's. Any other charge takes the change of the nearest one that was repeated. Counting from the valence-band top, the first cell alone gave (+3/+2) at 0.70 eV; (+2/+1) at 3.80 eV; (+1/0) at 6.11 eV; (0/−2) at 6.66 eV. A still larger cell might move (+1/0) and (0/−2) by up to as much again, either way.", "The level (0/−2) takes more than one electron at once (negative U), and there the charge −1 lies 0.23 eV higher.", "At a charge of +3, with three unpaired electrons and 98% of the atoms' spin on one Cr, it has 6 O at 1.96 to 2.13 Å. At a charge of +2, with four unpaired electrons and 98% of the atoms' spin on one Cr, it has 4 O at 2.00 to 2.26 Å. At a charge of +1, with five unpaired electrons and 97% of the atoms' spin on one Cr, it has 3 O at 2.07 to 2.45 Å. At a charge of 0, with four unpaired electrons and 94% of the atoms' spin on one Cr, it has 2 O at 1.96 to 2.10 Å and 1 Si at 2.38 Å. At a charge of −2, with four unpaired electrons and 94% of the atoms' spin on one Cr, it has 1 O at 1.95 Å and 1 Si at 2.37 Å, and one O atom has moved 2.6 Å away from it.", "At a charge of +2 the defect can capture an electron from the conduction-band bottom, which frees 4.01 eV. The atoms then move, by 4.1 amu^½ Å in mass-weighted distance, and give 1.25 eV to phonons, so the emission peaks at 2.76 eV. Of that relaxation, 0.37 eV is the correction for the cell's size, mostly for the ions' polarisation beyond it. The motion and its forces are only those within the cell. By the forces that set off that motion, the phonons' mean energy is 71 meV, and so the Huang–Rhys factor is 17. That makes the band 0.70 eV wide at half its height in the cold, and 0.75 eV at 300 K. The two states' parabolas cross 1.5 eV up, which is the classical barrier to capture without light. Any error in HSE06's gap passes into these energies. Stiff modes rule the phonons' mean energy, so the Huang–Rhys factor is a lower bound. This isn't the light of a transition within Cr's own d or f shells, which wasn't calculated. In our tests of an earlier version of this method in GaN, emission peaks were 0.15 to 0.9 eV too low, or 4 to 26% of its gap.", "At a charge of +4, +2 and −2 at least one starting structure didn't settle, or moved atoms too far out for this cell, and is left out. Where Cr has a partly filled d or f shell, its levels are less sure, since r²SCAN misplaces such a shell. At a charge of −2 even the tetrahedra far from the defect turn, though they keep their bonds, so the energy there depends more than usual on the cell's size.", "With the Fermi level at the valence-band top, the formation energy is 36.06 eV at a charge of −4. By these runs that charge is never stable, and in a larger cell the defect may not keep it.", "No formation energy is given at a charge of +4, where the spin that lay lowest in PBEsol had some of its charge in a band, so that the one that was kept may be an excited state.", "With the Fermi level less than 2.63 eV above the valence-band top its energy is below zero, so it would form until it had pushed the Fermi level back.", "The size correction reaches 4.5 eV in the first supercell, so the energy at a charge of +3, +2 and −3 is less sure. The level (+3/+2) lies inside r²SCAN's own valence band, and would leave the gap if it moved with that edge to HSE06's. By this method, the last hole at a charge of +3 is bound hardly more deeply, if at all, than one that traps itself in the perfect crystal, which gains 0.68 eV with its self-interaction avoided. So it may belong or pass to the host, and that charge may not be stable. HSE06 often makes so wide a gap too narrow, by a few tenths of an eV or, in the widest, by over 2 eV, so levels may lie further from one edge or both than is given, and one just inside the true gap may be missed. The edges' error also passes into the formation energies of charged states, and of those with a shallow or localised carrier.", "The chemical potentials rest on energies at 0 K in r²SCAN, by our DFT code, of the elements, the host and any competing phases, each relaxed within its symmetry and searched for lower magnetic states in small cells. Those phases were picked from lists of known and predicted crystals by earlier calculations and learned potentials' estimates, so one may have been missed. Unmeasured cells that seem to be only the host with a little of the guest weren't counted.", "At a charge of −2 it has pushed one O so far that it may have taken that atom's site, and left that atom as the interstitial. The two may then cost less apart."], "on HSE06": ["Our DFT code then relaxed the perfect cell and 15 of the defect's structures in HSE06, on the same lattice. The perfect cell's atoms moved by up to 0.02 Å, which gained 0.04 eV, and the defect's structures were given the same moves beforehand. The valence-band top and the gap of 7.82 eV are HSE06's by our DFT code for the crystal's own cell, whose atoms were relaxed likewise, but on a k-mesh and with its symmetry kept. That widened the gap by 0.03 eV.", "At each structure's end our DFT code searched for a lower electronic state, with the net spin free. The atoms were held in that search, so it can miss a state that is lower only once they have moved. For the states that count it found none more than 0.03 eV lower.", "At a charge of 0 the defect was also relaxed from the structure and spin that it has in DD-RSH-CAM, which gave no clearly lower state that it holds tightly. At a charge of −1 the defect was also relaxed from the structure and spin that it has in DD-RSH-CAM, which gave no clearly lower state that it holds tightly. At a charge of −2 the defect was also relaxed from the structure and spin that it has in DD-RSH-CAM, which gave no clearly lower state that it holds tightly. At a charge of −4 the defect was also relaxed from the structure and spin that it has in DD-RSH-CAM, which didn't finish soundly.", "With r²SCAN, VASP also relaxed the states that are stable or nearly so in a larger supercell, of 162 atoms whose images lie 13.8 Å apart, and corrected them likewise. That changed their energies by +0.09 eV at +3, +0.06 eV at +2, +0.05 eV at +1, −0.11 eV at 0, +0.31 eV at −1, +0.58 eV at −2, +0.33 eV at −3 and +0.47 eV at −4. HSE06 wasn't run in that cell, and its energies at those charges are given the same changes. A still larger cell might move a level by up to as much again, either way. Any other charge takes the change of the nearest one that was repeated.", "It takes more than one electron at once (negative U), and there the charge −1 lies 0.10 eV higher.", "Counting from the valence-band top, the study from r²SCAN's energies, in HSE06's gap of 7.79 eV on r²SCAN's structure, has (+3/+2) at 0.67 eV; (+2/+1) at 3.79 eV; (+1/0) at 5.95 eV; (0/−2) at 7.01 eV.", "At a charge of +3, with three unpaired electrons and 93% of the atoms' spin on one Cr, it has 6 O at 1.95 to 2.13 Å. At a charge of +2, with four unpaired electrons and 92% of the atoms' spin on one Cr, it has 5 O at 2.00 to 2.44 Å. At a charge of +1, with five unpaired electrons and 89% of the atoms' spin on one Cr, it has 3 O at 2.07 to 2.46 Å. At a charge of 0, with four unpaired electrons and 91% of the atoms' spin on one Cr, it has 2 O at 1.94 to 2.11 Å and 1 Si at 2.36 Å, and 2 O atoms have moved 0.6 to 0.7 Å away from it. At a charge of −2, with four unpaired electrons and 93% of the atoms' spin on one Cr, it has 1 O at 1.94 Å, and one O atom has moved 2.6 Å away from it.", "The defect's own relaxation in HSE06 gained 0.05 eV at +4, 0.01 eV at +3, 0.01 eV at +2, 0.01 eV at +1, 0.02 eV at 0, 0.03 eV at −1, 0.04 eV at −2, 0.04 eV at −3 and 0.07 eV at −4.", "Of that relaxation, 0.36 eV is the correction for the cell's size, mostly for the ions' polarisation beyond it. The motion and its forces are only those within the cell. By the forces that set off that motion, the phonons' mean energy is 76 meV, and so the Huang–Rhys factor is 18. That makes the band 0.75 eV wide at half its height in the cold, and 0.79 eV at 300 K. The two states' parabolas cross 1.2 eV up, which is the classical barrier to capture without light. Any error in HSE06's gap passes into these energies. Stiff modes rule the phonons' mean energy, so the Huang–Rhys factor is a lower bound. This isn't the light of a transition within Cr's own d or f shells, which wasn't calculated. This hybrid's light, as it's calculated here, wasn't checked against measurement.", "At a charge of +4, +2 and −2 at least one starting structure didn't settle, or moved atoms too far out for this cell, and is left out. Where Cr has a partly filled d or f shell, its levels are less sure, since its starting structures and spins come from semilocal functionals, and a hybrid too can misplace such a shell. At a charge of −2 even the tetrahedra far from the defect turn, though they keep their bonds, so the energy there depends more than usual on the cell's size.", "In the study in r²SCAN, the last hole at a charge of +3 is bound hardly more deeply, if at all, than one that traps itself in the perfect crystal, which gains 0.68 eV with its self-interaction avoided. So it may belong or pass to the host, and that charge may not be stable. HSE06 often makes so wide a gap too narrow, by a few tenths of an eV or, in the widest, by over 2 eV, so levels may lie further from one edge or both than is given, and one just inside the true gap may be missed.", "At a charge of −2 it has pushed one O so far that it may have taken that atom's site, and left that atom as the interstitial. The two may then cost less apart."], "on DD-RSH-CAM": ["Our DFT code then relaxed the perfect cell and 15 of the defect's structures in DD-RSH-CAM, on the same lattice. The perfect cell's atoms moved by up to 0.10 Å, which gained 1.10 eV, and the defect's structures were given the same moves beforehand. The valence-band top and the gap of 10.96 eV are DD-RSH-CAM's by our DFT code for the crystal's own cell, whose atoms were relaxed likewise, but on a k-mesh and with its symmetry kept. That widened the gap by 0.13 eV. DD-RSH-CAM's share of exact exchange falls from 100% at short range to 42% at long range, which is the inverse of the crystal's electronic permittivity, and is half way between at 0.3 Å.", "At a charge of +4 the last holes include some on the host's atoms, up to 6.2 Å from the guest. Their level of 0.86 eV is hardly deeper, if at all, than that of a hole in the perfect crystal, which we estimate at 1.64 eV. So that charge isn't counted. Whether a charge more positive than +3 is stable isn't known.", "At each structure's end our DFT code searched for a lower electronic state, with the net spin free. The atoms were held in that search, so it can miss a state that is lower only once they have moved. At a charge of −4 the state that counts is that search's, with four unpaired electrons, and lies 1.97 eV below the state with two unpaired electrons from which the search began, which is part of its gain on relaxing.", "At a charge of 0 the defect was also relaxed from the structure and spin that it has in HSE06, which gave no clearly lower state that it holds tightly. At a charge of −1 the defect was also relaxed from the structure and spin that it has in HSE06, which gave no clearly lower state that it holds tightly. At a charge of −2 the defect was also relaxed from the structure and spin that it has in HSE06, which gave no clearly lower state that it holds tightly.", "With r²SCAN, VASP also relaxed the states that are stable or nearly so in a larger supercell, of 162 atoms whose images lie 13.8 Å apart, and corrected them likewise. That changed their energies by +0.09 eV at +3, +0.06 eV at +2, +0.05 eV at +1, −0.11 eV at 0, +0.31 eV at −1, +0.58 eV at −2, +0.33 eV at −3 and +0.47 eV at −4. DD-RSH-CAM wasn't run in that cell, and its energies at those charges are given the same changes. A still larger cell might move a level by up to as much again, either way. Any other charge takes the change of the nearest one that was repeated.", "As the Fermi level rises through the gap, the defect's charge seems to go from +4 to +3, then +2, then +1, then 0, then −1, then −2, then −4. (+4/+3) isn't settled, and came out 0.86 eV above the valence-band top and 10.11 eV below the conduction-band bottom. (+3/+2) lies 1.75 eV above the valence-band top and 9.21 eV below the conduction-band bottom. (+2/+1) lies 6.30 eV above the valence-band top and 4.66 eV below the conduction-band bottom. (+1/0) lies 8.56 eV above the valence-band top and 2.41 eV below the conduction-band bottom. (0/−1) lies 9.39 eV above the valence-band top and 1.57 eV below the conduction-band bottom. (−1/−2) lies 9.41 eV above the valence-band top and 1.56 eV below the conduction-band bottom. (−2/−4) lies 10.73 eV above the valence-band top and 0.24 eV below the conduction-band bottom. It takes more than one electron at once (negative U), and there the charge −3 lies 0.93 eV higher.", "Counting from the valence-band top, the study from r²SCAN's energies, in HSE06's gap of 7.8 eV, has (+3/+2) at 0.67 eV; (+2/+1) at 3.79 eV; (+1/0) at 5.95 eV; (0/−2) at 7.01 eV. That puts (+3/+2) 7.12 eV, (+2/+1) 4.01 eV, (+1/0) 1.85 eV and (0/−2) 0.78 eV below HSE06's conduction-band bottom.", "At a charge of +4, with four unpaired electrons and 71% of the atoms' spin on one Cr, it has 6 O at 1.93 to 2.14 Å, and 2 O atoms have moved 0.7 Å towards it. At a charge of +3, with three unpaired electrons and 94% of the atoms' spin on one Cr, it has 6 O at 1.93 to 2.11 Å. At a charge of +2, with four unpaired electrons and 93% of the atoms' spin on one Cr, it has 6 O at 2.00 to 2.37 Å. At a charge of +1, with five unpaired electrons and 91% of the atoms' spin on one Cr, it has 5 O at 2.11 to 2.56 Å. At a charge of 0, with four unpaired electrons and 92% of the atoms' spin on one Cr, it has 2 O at 1.91 to 2.11 Å, and 2 O atoms have moved 0.7 to 0.8 Å away from it.", "The defect's own relaxation in DD-RSH-CAM gained 1.39 eV at +4, 0.23 eV at +3, 0.13 eV at +2, 0.09 eV at +1, 0.19 eV at 0, 0.42 eV at −1, 0.84 eV at −2, 0.82 eV at −3 and 3.81 eV at −4.", "At a charge of +1 the defect can capture a hole from the valence-band top, which frees 6.30 eV. The atoms then move, by 4.0 amu^½ Å in mass-weighted distance, and give 1.39 eV to phonons, so the emission peaks at 4.92 eV. Of that relaxation, 0.42 eV is the correction for the cell's size, mostly for the ions' polarisation beyond it. The motion and its forces are only those within the cell. By the forces that set off that motion, the phonons' mean energy is 80 meV, and so the Huang–Rhys factor is 17. That makes the band 0.78 eV wide at half its height in the cold, and 0.82 eV at 300 K. The two states' parabolas cross 4.4 eV up, which is the classical barrier to capture without light. Any error in DD-RSH-CAM's gap passes into these energies. Stiff modes rule the phonons' mean energy, so the Huang–Rhys factor is a lower bound. This isn't the light of a transition within Cr's own d or f shells, which wasn't calculated. This hybrid's light, as it's calculated here, wasn't checked against measurement.", "At a charge of +4, +2 and −2 at least one starting structure didn't settle, or moved atoms too far out for this cell, and is left out. Where Cr has a partly filled d or f shell, its levels are less sure, since its starting structures and spins come from semilocal functionals, and a hybrid too can misplace such a shell. At a charge of −2 and −4 even the tetrahedra far from the defect turn, though they keep their bonds, so the energy there depends more than usual on the cell's size. That near the conduction-band bottom, and at so high a charge, (−2/−4) may not lie in the gap at all, given the error of the correction for the cell's size.", "The charge −1 is stable by only 0.01 eV, which is within this method's error, so it may not be stable at all. In the study in r²SCAN, the last hole at a charge of +3 is bound hardly more deeply, if at all, than one that traps itself in the perfect crystal, which gains 0.68 eV with its self-interaction avoided. So it may belong or pass to the host, and that charge may not be stable. In our tests on oxides of Zn, Cd or main-group metals, DD-RSH-CAM's gap was usually wider than the measured one, in nine of them by 0.7 eV on average. So this gap may be too wide, and levels may lie nearer one edge or both than is given.", "The search can miss holes that are trapped on separate anions, and the hybrid was given a further start for them only where its notes say so, on one choice of atoms. So a state with several holes may lie lower than any here, by some tenths of an eV or more, which would move or add levels on the valence band's side."]}, "run_times": ["HSE06 single point, with a search for lower states, in our DFT code (72 atoms): 142 s on 8 vCPUs (AMD EPYC).", "HSE06 relaxation, with a search for lower states, in our DFT code, 3 runs (72 to 73 atoms): 133 to 1,244 s each on 8 vCPUs (AMD EPYC, Intel Xeon).", "HSE06 band edges of the host in our DFT code (9 atoms): 10 s on 16 vCPUs (AMD EPYC).", "HSE06 relaxation of the host's own cell in our DFT code (9 atoms): 19 s on 8 vCPUs (AMD EPYC).", "HSE06 band edges of the host in our DFT code (9 atoms): 29 s on 8 vCPUs (Intel Xeon).", "HSE06 relaxation, with a search for lower states, in our DFT code, 6 runs (73 atoms): 23 to 30 s each on one H100.", "HSE06 relaxation, with a search for lower states, in our DFT code, 7 runs (73 atoms): 17 to 30 s each on one H200.", "DD-RSH-CAM single point, with a search for lower states, in our DFT code (72 atoms): 212 s on 8 vCPUs (AMD EPYC).", "DD-RSH-CAM relaxation, with a search for lower states, in our DFT code, 3 runs (72 to 73 atoms): 233 to 2,222 s each on 8 vCPUs (AMD EPYC, Intel Xeon).", "DD-RSH-CAM band edges of the host in our DFT code (9 atoms): 22 s on 16 vCPUs (AMD EPYC).", "DD-RSH-CAM relaxation of the host's own cell in our DFT code (9 atoms): 56 s on 8 vCPUs (AMD EPYC).", "DD-RSH-CAM band edges of the host in our DFT code (9 atoms): 30 s on 8 vCPUs (AMD EPYC).", "DD-RSH-CAM relaxation, with a search for lower states, in our DFT code, 7 runs (73 atoms): 40 to 95 s each on one H200.", "DD-RSH-CAM relaxation, with a search for lower states, in our DFT code, 7 runs (72 to 73 atoms): 40 to 154 s each on one H100.", "HSE06 single point, with a search for lower states, in our DFT code (73 atoms): 16 s on one H100.", "DD-RSH-CAM single point, with a search for lower states, in our DFT code (73 atoms): 34 s on one H100.", "HSE06 single point of a reference in our DFT code (2 atoms): 29 s on 8 vCPUs (AMD EPYC).", "r²SCAN single point, with a search for lower states, in our DFT code, 6 runs (72 to 73 atoms): 26 to 109 s each on 8 vCPUs (AMD EPYC, Intel Xeon).", "r²SCAN single point of a reference in our DFT code (2 atoms): 8 s on 8 vCPUs (AMD EPYC)."]}